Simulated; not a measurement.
{"formula": "NaNbTe2", "space_group": "P6_3/mmc", "property": "orbital make-up of the electronic states", "method": {"name": "r²SCAN+rVV10, with Löwdin's projections of the states", "program": "our DFT code", "known_error": "In our tests on 61 crystals, our DFT code and VASP agreed within 0.05 eV on a centre and 1 point on a share nine times in ten, but another choice of orbitals often changes a share by 10 to 60% of itself, and typically moves a centre by 0.1 eV, or by 0.3 for an early metal's d and 0.7 for a metal's p."}, "notes": ["Our DFT code projects the states on free atoms' orbitals, made orthogonal by Löwdin's method, and our own script averages over energy, so counts and shares are approximate.", "A shell's centre is the mean energy of the middle 80% of its filled states, over all its element's atoms, and its marks are the means around their 10% and 90% points. Its count includes its share of the bonds, so a formally empty shell has one too.", "Energies are from the valence-band top, and states are counted down to −17 eV. A shell may have gaps between its marks, so its centre is a mean and needn't be a level. Weight in a distant band can pull a mark far out, and the centre too.", "The shares of the highest filled and the lowest empty state are means over any states that are degenerate with them. Those within 0.3 eV can differ, since a flatter band nearby can outweigh that state.", "The rest of the states lies in shells that aren't named, such as most elements' outer s, or in no orbital, as between the atoms. Most metals' empty p shells aren't projected on, so their neighbours' counts and shares take in part of that weight.", "These states are calculated without spin–orbit coupling, which would split Te 5p.", "The remaining notes are on the crystal's structure and ground state.", "Without spin–orbit coupling, a narrow gap in r²SCAN+rVV10 of a compound of Sb, Te, Hg or Tl can be too wide as well as too narrow."], "values": {"filled_shells": {"Nb 4d": {"electrons_per_atom": 4.4, "centre_eV": -2.38, "lower_mark_eV": -6.7, "upper_mark_eV": -0.5}, "Te 5s": {"electrons_per_atom": 1.7, "centre_eV": -11.86, "lower_mark_eV": -12.6, "upper_mark_eV": -9.8}, "Te 5p": {"electrons_per_atom": 4.5, "centre_eV": -3.51, "lower_mark_eV": -5.3, "upper_mark_eV": -1.9}}, "shares_within_0.3_eV_of_the_valence_band_top_percent": {"Nb 4d": 82, "Te 5p": 12, "Te 5s": 1, "the rest": 5}, "shares_within_0.3_eV_of_the_conduction_band_bottom_percent": {"Nb 4d": 56, "Te 5p": 13, "Te 5s": 6, "the rest": 25}, "shares_of_the_highest_filled_state_percent": {"Nb 4d": 77, "Te 5p": 17, "Te 5s": 2, "the rest": 4}, "shares_of_the_lowest_empty_state_percent": {"Nb 4d": 54, "Te 5p": 12, "Te 5s": 7, "the rest": 28}}, "structure": {"cell": {"a": 3.801, "c": 16.023}, "sites": [["Na", "2a", 0, 0, 0], ["Nb", "2b", 0, 0, 0.25], ["Te", "4f", "1/3", "2/3", 0.1401]], "relaxed_in": "r²SCAN+rVV10", "starting_structure": "a calculated one from the Alexandria database"}, "ground_state": {"method": "r²SCAN+rVV10", "program": "our DFT code", "energy_above_hull_meV_per_atom": 4, "magnetic_order": "none"}, "run_times": {"this_property": ["Our DFT code, r²SCAN+rVV10 single point with density of states (8 atoms, 243 k-points, 1,156-point k-mesh for the density of states): 8 s on 16 vCPUs (AMD EPYC)."]}}